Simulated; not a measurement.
{"material": "amorphous MgTiO₃ on GaN", "family": "amorphous insulators on GaN and silicon carbide", "design": {"channel": "GaN", "host": "Mg", "guest": "Ti", "share": 0.5, "nitrogen": 0}, "what": "one periodic stack of amorphous MgTiO₃ and GaN(0001), with two interfaces", "formula": "Ga120Mg24Ti24H18N120O81", "method": "Quenched from the melt with the learned potential PET-MAD, and partly relaxed in r²SCAN with the channel's inner planes held. The barriers use this stack's line-up, HSE06 edges for the channel, and dielectric-dependent PBE0 edges for the vibrating glass. The channel is two mirrored halves, whose backs are capped with hydrogen and face each other across a gap.", "check_against_measurements": {"summary": "Barriers for holes were compared with 18 photoemission values from three groups, mostly of simple oxides on GaN. A change of insulator within one group's values was 0.63 eV off, against 1.03 eV for predicting no change, but among the metal oxides alone it was hardly better than predicting no change. Barriers for electrons failed the same check (1.6 eV off, no better than no change), and oxynitrides, the interface's own dipole and the other properties are unchecked.", "properties": {"barrier for holes": {"bar": "missed, with an error in a change of 0.63 eV, where 0.5 was allowed and predicting no change gives 1.03", "least_change_taken_as_resolved": "0.65 eV"}}, "failed": {"barrier for electrons": "an error in a change of 1.63 eV, against a bar of 0.50 and 1.60 for predicting no change"}}, "known_limit": "Against 12 measured cases on GaN and SiC, ten of this method's conduction edges were within about 0.8 eV, as often high as low. MgO's was about 3 eV too low, and that of an oxide of Al and Ti 1.5 eV too high. So a change in the barrier for electrons between insulators was no better than predicting none.", "caveats": ["By our own rule, a cell is partly crystallised if its cations' strongest Bragg peak is over half a perfect crystal's. Glassy ones have 0.15 to 0.4 of it, and some lie between.", "The hybrid's gaps of these glasses can miss those of real films by about 2 eV either way. Silica's is 9.9 eV against a measured 8.9 (Afanas'ev and Stesmans, 2000), and MgO's barriers on GaN are 2.3 eV for holes and 0.1 for electrons, against a measured 1.2 and 2.8 (Supardan and colleagues, 2019)."], "against_photoemission": "This very pair wasn't compared. In the check's MgO on GaN, the insulator's conduction edge over the channel's valence edge is 2.91 eV below one group's measured value, and the barrier for holes is 1.12 eV above one group's measured value. In the check's TiO₂ on GaN, the insulator's conduction edge over the channel's valence edge is 0.53 eV above one group's measured value, and the barrier for holes is 0.34 eV above one group's measured value. This design may miss by another amount.", "quench_ps": 14.4, "partly_crystallised": false, "strongest_bragg_peak_of_the_cations": 0.321, "barriers_ev": {"electrons": 0.597, "holes": 1.485}, "r2scan_gap_at_one_k_point_ev": 2.02, "largest_force_left_ev_angstrom": 0.092, "structure_from_learned_potential": {"lattice_angstrom": [[9.567, 5.524, 0.0], [-9.567, 5.524, 0.0], [0.0, 0.0, 45.785]], "sites_fractional": [["Ga", 0.001, 0.5016, 0.6115], ["Ga", 0.1655, 0.8327, 0.6107], ["Ga", 0.0003, 0.9985, 0.6116], ["Ga", 0.1673, 0.339, 0.6092], ["Ga", 0.3349, 0.6698, 0.6112], ["Ga", 0.3324, 0.1695, 0.6126], ["Ga", 0.499, 0.4981, 0.6154], ["Ga", 0.6645, 0.8331, 0.6125], ["Ga", 0.5006, 0.9992, 0.6117], ["Ga", 0.6672, 0.3326, 0.6147], ["Ga", 0.8337, 0.6657, 0.6139], ["Ga", 0.8404, 0.1712, 0.6129], ["N", 0.167, 0.667, 0.5975], ["N", 0.333, 0.0031, 0.5989], ["N", 0.1657, 0.1682, 0.5984], ["N", 0.3392, 0.5046, 0.5984], ["N", 0.5011, 0.8344, 0.5973], ["N", 0.5012, 0.3341, 0.5997], ["N", 0.6657, 0.6644, 0.6003], ["N", 0.8331, 1.0, 0.5994], ["N", 0.67, 0.168, 0.5993], ["N", 0.8321, 0.4994, 0.5993], ["N", 0.9975, 0.8303, 0.5977], ["N", 0.0006, 0.3368, 0.5971], ["Ga", 0.1667, 0.6665, 0.5555], ["Ga", 0.3336, 0.0008, 0.556], ["Ga", 0.1667, 0.1662, 0.5557], ["Ga", 0.3355, 0.5014, 0.5559], ["Ga", 0.5004, 0.8337, 0.5555], ["Ga", 0.5008, 0.334, 0.5568], ["Ga", 0.6663, 0.6659, 0.557], ["Ga", 0.8331, 0.0002, 0.5563], ["Ga", 0.6676, 0.1675, 0.5566], ["Ga", 0.8326, 0.4998, 0.5565], ["Ga", 0.999, 0.832, 0.5557], ["Ga", 0.9996, 0.3338, 0.5552], ["N", 0.0, 0.5, 0.5421], ["N", 0.1667, 0.8333, 0.5421], ["N", 0.0, 0.0, 0.5421], ["N", 0.1667, 0.3333, 0.5421], ["N", 0.3333, 0.6667, 0.5421], ["N", 0.3333, 0.1667, 0.5421], ["N", 0.5, 0.5, 0.5421], ["N", 0.6667, 0.8333, 0.5421], ["N", 0.5, 0.0, 0.5421], ["N", 0.6667, 0.3333, 0.5421], ["N", 0.8333, 0.6667, 0.5421], ["N", 0.8333, 0.1667, 0.5421], ["Ga", 0.0, 0.5, 0.4994], ["Ga", 0.1667, 0.8333, 0.4994], ["Ga", 0.0, 0.0, 0.4994], ["Ga", 0.1667, 0.3333, 0.4994], ["Ga", 0.3333, 0.6667, 0.4994], ["Ga", 0.3333, 0.1667, 0.4994], ["Ga", 0.5, 0.5, 0.4994], ["Ga", 0.6667, 0.8333, 0.4994], ["Ga", 0.5, 0.0, 0.4994], ["Ga", 0.6667, 0.3333, 0.4994], ["Ga", 0.8333, 0.6667, 0.4994], ["Ga", 0.8333, 0.1667, 0.4994], ["N", 0.1667, 0.6667, 0.4854], ["N", 0.3333, 1.0, 0.4854], ["N", 0.1667, 0.1667, 0.4854], ["N", 0.3333, 0.5, 0.4854], ["N", 0.5, 0.8333, 0.4854], ["N", 0.5, 0.3333, 0.4854], ["N", 0.6667, 0.6667, 0.4854], ["N", 0.8333, 1.0, 0.4854], ["N", 0.6667, 0.1667, 0.4854], ["N", 0.8333, 0.5, 0.4854], ["N", 0.0, 0.8333, 0.4854], ["N", 1.0, 0.3333, 0.4854], ["Ga", 0.1667, 0.6667, 0.4426], ["Ga", 0.3333, 1.0, 0.4426], ["Ga", 0.1667, 0.1667, 0.4426], ["Ga", 0.3333, 0.5, 0.4426], ["Ga", 0.5, 0.8333, 0.4426], ["Ga", 0.5, 0.3333, 0.4426], ["Ga", 0.6667, 0.6667, 0.4426], ["Ga", 0.8333, 1.0, 0.4426], ["Ga", 0.6667, 0.1667, 0.4426], ["Ga", 0.8333, 0.5, 0.4426], ["Ga", 0.0, 0.8333, 0.4426], ["Ga", 1.0, 0.3333, 0.4426], ["N", 0.0, 0.5, 0.4287], ["N", 0.1667, 0.8333, 0.4287], ["N", 0.0, 0.0, 0.4287], ["N", 0.1667, 0.3333, 0.4287], ["N", 0.3333, 0.6667, 0.4287], ["N", 0.3333, 0.1667, 0.4287], ["N", 0.5, 0.5, 0.4287], ["N", 0.6667, 0.8333, 0.4287], ["N", 0.5, 0.0, 0.4287], ["N", 0.6667, 0.3333, 0.4287], ["N", 0.8333, 0.6667, 0.4287], ["N", 0.8333, 0.1667, 0.4287], ["Ga", 0.0, 0.5, 0.3859], ["Ga", 0.1667, 0.8333, 0.3859], ["Ga", 0.0, 0.0, 0.3859], ["Ga", 0.1667, 0.3333, 0.3859], ["Ga", 0.3333, 0.6667, 0.3859], ["Ga", 0.3333, 0.1667, 0.3859], ["Ga", 0.5, 0.5, 0.3859], ["Ga", 0.6667, 0.8333, 0.3859], ["Ga", 0.5, 0.0, 0.3859], ["Ga", 0.6667, 0.3333, 0.3859], ["Ga", 0.8333, 0.6667, 0.3859], ["Ga", 0.8333, 0.1667, 0.3859], ["N", 0.1667, 0.6667, 0.3719], ["N", 0.3333, 1.0, 0.3719], ["N", 0.1667, 0.1667, 0.3719], ["N", 0.3333, 0.5, 0.3719], ["N", 0.5, 0.8333, 0.3719], ["N", 0.5, 0.3333, 0.3719], ["N", 0.6667, 0.6667, 0.3719], ["N", 0.8333, 1.0, 0.3719], ["N", 0.6667, 0.1667, 0.3719], ["N", 0.8333, 0.5, 0.3719], ["N", 0.0, 0.8333, 0.3719], ["N", 1.0, 0.3333, 0.3719], ["H", 0.3333, 1.0, 0.3497], ["H", 0.1667, 0.1667, 0.3497], ["H", 0.3333, 0.5, 0.3497], ["H", 0.5, 0.8333, 0.3497], ["H", 0.6667, 0.6667, 0.3497], ["H", 0.6667, 0.1667, 0.3497], ["H", 0.8333, 0.5, 0.3497], ["H", 0.0, 0.8333, 0.3497], ["H", 1.0, 0.3333, 0.3497], ["Ga", 0.004, 0.5031, 0.002], ["Ga", 0.1658, 0.8353, 0.0004], ["Ga", 0.9999, 0.0018, 0.9982], ["Ga", 0.1665, 0.3366, 0.9988], ["Ga", 0.3353, 0.6688, 0.0006], ["Ga", 0.3321, 0.1676, 0.9982], ["Ga", 0.5044, 0.5026, 0.0002], ["Ga", 0.6696, 0.8357, 0.0008], ["Ga", 0.4986, 0.002, 0.9991], ["Ga", 0.6642, 0.3321, 0.0], ["Ga", 0.8352, 0.6715, 0.0012], ["Ga", 0.8355, 0.1724, 0.9989], ["N", 0.1702, 0.6711, 0.0148], ["N", 0.3324, 0.002, 0.0138], ["N", 0.1656, 0.1688, 0.0129], ["N", 0.3354, 0.5013, 0.0135], ["N", 0.5019, 0.8359, 0.0138], ["N", 0.4982, 0.3335, 0.014], ["N", 0.6679, 0.6691, 0.015], ["N", 0.8354, 0.0046, 0.0133], ["N", 0.6669, 0.1668, 0.0139], ["N", 0.8336, 0.5016, 0.014], ["N", 0.0014, 0.8379, 0.0144], ["N", 0.0013, 0.335, 0.0146], ["Ga", 0.1674, 0.6676, 0.0571], ["Ga", 0.3336, 0.0007, 0.0563], ["Ga", 0.1667, 0.1668, 0.0558], ["Ga", 0.3335, 0.4998, 0.0563], ["Ga", 0.5003, 0.834, 0.0564], ["Ga", 0.4994, 0.3329, 0.0564], ["Ga", 0.6667, 0.6668, 0.0571], ["Ga", 0.8342, 0.0011, 0.0561], ["Ga", 0.6669, 0.1665, 0.0563], ["Ga", 0.8329, 0.4999, 0.0566], ["Ga", 0.0005, 0.8345, 0.0567], ["Ga", 0.0003, 0.333, 0.0568], ["N", 0.0, 0.5, 0.0707], ["N", 0.1667, 0.8333, 0.0707], ["N", 0.0, 0.0, 0.0707], ["N", 0.1667, 0.3333, 0.0707], ["N", 0.3333, 0.6667, 0.0707], ["N", 0.3333, 0.1667, 0.0707], ["N", 0.5, 0.5, 0.0707], ["N", 0.6667, 0.8333, 0.0707], ["N", 0.5, 0.0, 0.0707], ["N", 0.6667, 0.3333, 0.0707], ["N", 0.8333, 0.6667, 0.0707], ["N", 0.8333, 0.1667, 0.0707], ["Ga", 0.0, 0.5, 0.1135], ["Ga", 0.1667, 0.8333, 0.1135], ["Ga", 0.0, 0.0, 0.1135], ["Ga", 0.1667, 0.3333, 0.1135], ["Ga", 0.3333, 0.6667, 0.1135], ["Ga", 0.3333, 0.1667, 0.1135], ["Ga", 0.5, 0.5, 0.1135], ["Ga", 0.6667, 0.8333, 0.1135], ["Ga", 0.5, 0.0, 0.1135], ["Ga", 0.6667, 0.3333, 0.1135], ["Ga", 0.8333, 0.6667, 0.1135], ["Ga", 0.8333, 0.1667, 0.1135], ["N", 0.1667, 0.6667, 0.1274], ["N", 0.3333, 1.0, 0.1274], ["N", 0.1667, 0.1667, 0.1274], ["N", 0.3333, 0.5, 0.1274], ["N", 0.5, 0.8333, 0.1274], ["N", 0.5, 0.3333, 0.1274], ["N", 0.6667, 0.6667, 0.1274], ["N", 0.8333, 1.0, 0.1274], ["N", 0.6667, 0.1667, 0.1274], ["N", 0.8333, 0.5, 0.1274], ["N", 0.0, 0.8333, 0.1274], ["N", 1.0, 0.3333, 0.1274], ["Ga", 0.1667, 0.6667, 0.1702], ["Ga", 0.3333, 1.0, 0.1702], ["Ga", 0.1667, 0.1667, 0.1702], ["Ga", 0.3333, 0.5, 0.1702], ["Ga", 0.5, 0.8333, 0.1702], ["Ga", 0.5, 0.3333, 0.1702], ["Ga", 0.6667, 0.6667, 0.1702], ["Ga", 0.8333, 1.0, 0.1702], ["Ga", 0.6667, 0.1667, 0.1702], ["Ga", 0.8333, 0.5, 0.1702], ["Ga", 0.0, 0.8333, 0.1702], ["Ga", 1.0, 0.3333, 0.1702], ["N", 0.0, 0.5, 0.1842], ["N", 0.1667, 0.8333, 0.1842], ["N", 0.0, 0.0, 0.1842], ["N", 0.1667, 0.3333, 0.1842], ["N", 0.3333, 0.6667, 0.1842], ["N", 0.3333, 0.1667, 0.1842], ["N", 0.5, 0.5, 0.1842], ["N", 0.6667, 0.8333, 0.1842], ["N", 0.5, 0.0, 0.1842], ["N", 0.6667, 0.3333, 0.1842], ["N", 0.8333, 0.6667, 0.1842], ["N", 0.8333, 0.1667, 0.1842], ["Ga", 0.0, 0.5, 0.2269], ["Ga", 0.1667, 0.8333, 0.2269], ["Ga", 0.0, 0.0, 0.2269], ["Ga", 0.1667, 0.3333, 0.2269], ["Ga", 0.3333, 0.6667, 0.2269], ["Ga", 0.3333, 0.1667, 0.2269], ["Ga", 0.5, 0.5, 0.2269], ["Ga", 0.6667, 0.8333, 0.2269], ["Ga", 0.5, 0.0, 0.2269], ["Ga", 0.6667, 0.3333, 0.2269], ["Ga", 0.8333, 0.6667, 0.2269], ["Ga", 0.8333, 0.1667, 0.2269], ["N", 0.1667, 0.6667, 0.2409], ["N", 0.3333, 1.0, 0.2409], ["N", 0.1667, 0.1667, 0.2409], ["N", 0.3333, 0.5, 0.2409], ["N", 0.5, 0.8333, 0.2409], ["N", 0.5, 0.3333, 0.2409], ["N", 0.6667, 0.6667, 0.2409], ["N", 0.8333, 1.0, 0.2409], ["N", 0.6667, 0.1667, 0.2409], ["N", 0.8333, 0.5, 0.2409], ["N", 0.0, 0.8333, 0.2409], ["N", 1.0, 0.3333, 0.2409], ["H", 0.3333, 1.0, 0.2632], ["H", 0.1667, 0.1667, 0.2632], ["H", 0.3333, 0.5, 0.2632], ["H", 0.5, 0.8333, 0.2632], ["H", 0.6667, 0.6667, 0.2632], ["H", 0.6667, 0.1667, 0.2632], ["H", 0.8333, 0.5, 0.2632], ["H", 0.0, 0.8333, 0.2632], ["H", 1.0, 0.3333, 0.2632], ["O", 0.0343, 0.0805, 0.7475], ["Ti", 0.1698, 0.6607, 0.6745], ["Mg", 0.3149, 0.6181, 0.726], ["O", 0.3309, 0.6971, 0.6511], ["Mg", 0.8451, 0.4956, 0.6759], ["Mg", 0.3423, 0.5058, 0.9361], ["O", 0.853, 0.8185, 0.6985], ["O", 0.4525, 0.2912, 0.8565], ["O", 0.3433, 0.3515, 0.9137], ["Mg", 0.4953, 0.3332, 0.9372], ["Ti", 0.854, 0.0207, 0.8323], ["O", 0.705, 0.4682, 0.804], ["O", 0.8361, 0.6775, 0.9609], ["O", 0.0383, 0.6865, 0.6994], ["O", 0.9284, 0.917, 0.8497], ["O", 0.015, 0.5105, 0.8615], ["O", 0.4004, 0.9754, 0.7988], ["O", 0.1581, 0.9498, 0.7003], ["O", 0.3332, 0.6724, 0.9598], ["Ti", 0.8976, 0.8686, 0.736], ["Mg", 0.6609, 0.1643, 0.9375], ["O", 0.6893, 0.7234, 0.804], ["Ti", 0.3675, 0.8231, 0.7776], ["Mg", 0.6304, 0.8314, 0.7779], ["O", 0.1615, 0.5239, 0.9152], ["O", 0.3185, 0.8135, 0.699], ["O", 0.6766, 0.3305, 0.655], ["Ti", 0.6679, 0.6794, 0.9374], ["Ti", 0.8536, 0.5165, 0.891], ["O", 0.7151, 0.5219, 0.9118], ["Ti", 0.7822, 0.6436, 0.7895], ["O", 0.2183, 0.4145, 0.8518], ["O", 0.9147, 0.1888, 0.8476], ["O", 0.5121, 0.1845, 0.9123], ["Mg", 0.3329, 0.0053, 0.9356], ["O", 0.1582, 0.9734, 0.8158], ["Ti", 0.1312, 0.0396, 0.7815], ["O", 0.5212, 0.516, 0.9595], ["O", 0.6722, 0.8292, 0.96], ["O", 0.0147, 0.5133, 0.9619], ["Mg", 0.7608, 0.7636, 0.8734], ["O", 0.0086, 0.9676, 0.6506], ["Ti", 0.2964, 0.3173, 0.6719], ["Ti", 0.0647, 0.4621, 0.767], ["Mg", 0.8357, 0.503, 0.9477], ["O", 0.397, 0.7428, 0.8608], ["O", 0.537, 0.5782, 0.8542], ["Mg", 0.5536, 0.9313, 0.8783], ["O", 0.8335, 0.8208, 0.914], ["O", 0.0127, 0.5111, 0.6524], ["O", 0.9564, 0.6997, 0.8068], ["O", 0.0028, 0.088, 0.8009], ["O", 0.9218, 0.2673, 0.7574], ["O", 0.0045, 0.202, 0.9142], ["O", 0.6631, 0.3328, 0.9602], ["Ti", 0.8931, 0.0995, 0.7693], ["Ti", 0.7879, 0.3505, 0.7329], ["O", 0.3293, 0.1676, 0.9582], ["Mg", 0.3659, 0.3998, 0.8732], ["O", 0.7278, 0.3738, 0.8608], ["O", 0.7105, 0.4318, 0.7114], ["O", 0.9954, 0.9948, 0.9575], ["Mg", 0.6543, 0.6748, 0.6782], ["Mg", 0.4428, 0.1347, 0.7723], ["O", 0.6736, 0.8776, 0.8523], ["O", 0.1597, 0.8265, 0.6513], ["O", 0.3736, 0.3294, 0.7065], ["Mg", 0.2045, 0.6785, 0.8783], ["Ti", 0.0515, 0.3793, 0.8447], ["O", 0.4926, 0.1298, 0.6978], ["O", 0.1132, 0.2534, 0.6964], ["Mg", 0.8871, 0.5032, 0.8268], ["O", 0.1603, 0.518, 0.696], ["Mg", 0.3218, 0.9704, 0.8369], ["O", 0.9267, 0.4968, 0.7524], ["Mg", 0.5401, 0.3219, 0.6871], ["Mg", 0.3325, 0.0013, 0.6719], ["O", 0.6222, 0.1835, 0.7493], ["Mg", 0.2132, 0.27, 0.736], ["Ti", 0.0047, 0.8383, 0.6734], ["O", 0.4977, 0.0539, 0.8586], ["O", 0.1479, 0.9827, 0.9149], ["Ti", 0.0263, 0.3312, 0.6777], ["O", 0.6566, 0.998, 0.9142], ["O", 0.8634, 0.3191, 0.6995], ["O", 0.5036, 0.8641, 0.7513], ["O", 0.2934, 0.1829, 0.7699], ["O", 0.3088, 0.8106, 0.9144], ["O", 0.029, 0.4421, 0.8068], ["O", 0.3253, 0.1794, 0.6541], ["Mg", 0.6238, 0.4681, 0.8424], ["O", 0.7921, 0.6941, 0.7511], ["O", 0.4924, 0.0001, 0.9592], ["Ti", 0.5104, 0.7156, 0.8382], ["O", 0.4826, 0.4727, 0.6568], ["O", 0.067, 0.8738, 0.7551], ["O", 0.6212, 0.9854, 0.6989], ["O", 0.8712, 0.1984, 0.6527], ["O", 0.1545, 0.8265, 0.9595], ["O", 0.207, 0.4414, 0.7517], ["Ti", 0.4995, 0.821, 0.6762], ["Ti", 0.5205, 0.026, 0.7252], ["O", 0.8628, 0.3778, 0.9146], ["O", 0.7519, 0.0176, 0.7988], ["Ti", 0.0169, 0.8128, 0.84], ["O", 0.342, 0.9643, 0.7449], ["O", 0.852, 0.6484, 0.8592], ["O", 0.4906, 0.6881, 0.7004], ["O", 0.8373, 0.6624, 0.6552], ["O", 0.2084, 0.6851, 0.7565], ["O", 0.0044, 0.6678, 0.9145], ["Ti", 0.1694, 0.8304, 0.7274], ["Mg", 0.8331, 0.016, 0.9328], ["O", 0.4998, 0.9933, 0.6514], ["Ti", 0.1771, 0.6733, 0.9382], ["Ti", 0.5527, 0.2234, 0.8739], ["Mg", 0.5069, 0.8429, 0.9389], ["O", 0.1628, 0.8112, 0.8562], ["O", 0.536, 0.6751, 0.9148], ["Ti", 0.007, 0.8487, 0.9332], ["Ti", 0.0052, 0.3403, 0.9331], ["Mg", 0.6818, 0.1561, 0.6711], ["O", 0.1626, 0.3475, 0.9585], ["Mg", 0.1772, 0.1838, 0.9335], ["O", 0.1755, 0.3641, 0.649], ["O", 0.7795, 0.9312, 0.7484], ["O", 0.4441, 0.7359, 0.801], ["O", 0.8449, 0.1877, 0.9583], ["O", 0.6307, 0.8084, 0.6523]]}, "structure_after_r2scan": {"lattice_angstrom": [[9.567, 5.524, 0.0], [-9.567, 5.524, 0.0], [0.0, 0.0, 45.785]], "sites_fractional": [["Ga", 0.0011, 0.4988, 0.6118], ["Ga", 0.1654, 0.8296, 0.611], ["Ga", 0.0009, 0.9959, 0.6119], ["Ga", 0.1674, 0.3359, 0.6094], ["Ga", 0.3348, 0.6672, 0.6112], ["Ga", 0.3328, 0.1663, 0.6128], ["Ga", 0.4989, 0.4952, 0.6152], ["Ga", 0.6646, 0.8303, 0.6124], ["Ga", 0.5008, 0.9962, 0.6119], ["Ga", 0.6675, 0.3296, 0.6151], ["Ga", 0.8341, 0.6629, 0.6141], ["Ga", 0.8409, 0.1683, 0.6132], ["N", 0.1669, 0.6644, 0.5976], ["N", 0.3331, 1.0, 0.5991], ["N", 0.1664, 0.1656, 0.5985], ["N", 0.3389, 0.5019, 0.5985], ["N", 0.5012, 0.8317, 0.5974], ["N", 0.5017, 0.3313, 0.5998], ["N", 0.6662, 0.6619, 0.6003], ["N", 0.8338, 0.9974, 0.5995], ["N", 0.6703, 0.1653, 0.5995], ["N", 0.8324, 0.4967, 0.5995], ["N", 0.9978, 0.8277, 0.5979], ["N", 0.0009, 0.3342, 0.5973], ["Ga", 0.1666, 0.6662, 0.5555], ["Ga", 0.3335, 0.0004, 0.5562], ["Ga", 0.1668, 0.1661, 0.5558], ["Ga", 0.3354, 0.5011, 0.5559], ["Ga", 0.5003, 0.8334, 0.5555], ["Ga", 0.5009, 0.3336, 0.5568], ["Ga", 0.6665, 0.6654, 0.5569], ["Ga", 0.8331, 0.9999, 0.5564], ["Ga", 0.6675, 0.1672, 0.5568], ["Ga", 0.8327, 0.4996, 0.5567], ["Ga", 0.9991, 0.8319, 0.5558], ["Ga", 0.9995, 0.3335, 0.5553], ["N", 0.0, 0.5, 0.5421], ["N", 0.1667, 0.8333, 0.5421], ["N", 0.0, 0.0, 0.5421], ["N", 0.1667, 0.3333, 0.5421], ["N", 0.3333, 0.6667, 0.5421], ["N", 0.3333, 0.1667, 0.5421], ["N", 0.5, 0.5, 0.5421], ["N", 0.6667, 0.8333, 0.5421], ["N", 0.5, 0.0, 0.5421], ["N", 0.6667, 0.3333, 0.5421], ["N", 0.8333, 0.6667, 0.5421], ["N", 0.8333, 0.1667, 0.5421], ["Ga", 0.0, 0.5, 0.4994], ["Ga", 0.1667, 0.8333, 0.4994], ["Ga", 0.0, 0.0, 0.4994], ["Ga", 0.1667, 0.3333, 0.4994], ["Ga", 0.3333, 0.6667, 0.4994], ["Ga", 0.3333, 0.1667, 0.4994], ["Ga", 0.5, 0.5, 0.4994], ["Ga", 0.6667, 0.8333, 0.4994], ["Ga", 0.5, 0.0, 0.4994], ["Ga", 0.6667, 0.3333, 0.4994], ["Ga", 0.8333, 0.6667, 0.4994], ["Ga", 0.8333, 0.1667, 0.4994], ["N", 0.1667, 0.6667, 0.4854], ["N", 0.3333, 1.0, 0.4854], ["N", 0.1667, 0.1667, 0.4854], ["N", 0.3333, 0.5, 0.4854], ["N", 0.5, 0.8333, 0.4854], ["N", 0.5, 0.3333, 0.4854], ["N", 0.6667, 0.6667, 0.4854], ["N", 0.8333, 1.0, 0.4854], ["N", 0.6667, 0.1667, 0.4854], ["N", 0.8333, 0.5, 0.4854], ["N", 0.0, 0.8333, 0.4854], ["N", 1.0, 0.3333, 0.4854], ["Ga", 0.1667, 0.6667, 0.4426], ["Ga", 0.3333, 1.0, 0.4426], ["Ga", 0.1667, 0.1667, 0.4426], ["Ga", 0.3333, 0.5, 0.4426], ["Ga", 0.5, 0.8333, 0.4426], ["Ga", 0.5, 0.3333, 0.4426], ["Ga", 0.6667, 0.6667, 0.4426], ["Ga", 0.8333, 1.0, 0.4426], ["Ga", 0.6667, 0.1667, 0.4426], ["Ga", 0.8333, 0.5, 0.4426], ["Ga", 0.0, 0.8333, 0.4426], ["Ga", 1.0, 0.3333, 0.4426], ["N", 0.0, 0.5, 0.4287], ["N", 0.1667, 0.8333, 0.4287], ["N", 0.0, 0.0, 0.4287], ["N", 0.1667, 0.3333, 0.4287], ["N", 0.3333, 0.6667, 0.4287], ["N", 0.3333, 0.1667, 0.4287], ["N", 0.5, 0.5, 0.4287], ["N", 0.6667, 0.8333, 0.4287], ["N", 0.5, 0.0, 0.4287], ["N", 0.6667, 0.3333, 0.4287], ["N", 0.8333, 0.6667, 0.4287], ["N", 0.8333, 0.1667, 0.4287], ["Ga", 0.0, 0.5, 0.3859], ["Ga", 0.1667, 0.8333, 0.3859], ["Ga", 0.0, 0.0, 0.3859], ["Ga", 0.1667, 0.3333, 0.3859], ["Ga", 0.3333, 0.6667, 0.3859], ["Ga", 0.3333, 0.1667, 0.3859], ["Ga", 0.5, 0.5, 0.3859], ["Ga", 0.6667, 0.8333, 0.3859], ["Ga", 0.5, 0.0, 0.3859], ["Ga", 0.6667, 0.3333, 0.3859], ["Ga", 0.8333, 0.6667, 0.3859], ["Ga", 0.8333, 0.1667, 0.3859], ["N", 0.1667, 0.6667, 0.3719], ["N", 0.3333, 1.0, 0.3719], ["N", 0.1667, 0.1667, 0.3719], ["N", 0.3333, 0.5, 0.3719], ["N", 0.5, 0.8333, 0.3719], ["N", 0.5, 0.3333, 0.3719], ["N", 0.6667, 0.6667, 0.3719], ["N", 0.8333, 1.0, 0.3719], ["N", 0.6667, 0.1667, 0.3719], ["N", 0.8333, 0.5, 0.3719], ["N", 0.0, 0.8333, 0.3719], ["N", 1.0, 0.3333, 0.3719], ["H", 0.3333, 1.0, 0.3497], ["H", 0.1667, 0.1667, 0.3497], ["H", 0.3333, 0.5, 0.3497], ["H", 0.5, 0.8333, 0.3497], ["H", 0.6667, 0.6667, 0.3497], ["H", 0.6667, 0.1667, 0.3497], ["H", 0.8333, 0.5, 0.3497], ["H", 0.0, 0.8333, 0.3497], ["H", 1.0, 0.3333, 0.3497], ["Ga", 0.0019, 0.5022, 0.0022], ["Ga", 0.1636, 0.8343, 0.0007], ["Ga", 0.9982, 0.0007, 0.9986], ["Ga", 0.1649, 0.3359, 0.9993], ["Ga", 0.3329, 0.6683, 0.0011], ["Ga", 0.3305, 0.1671, 0.9983], ["Ga", 0.5028, 0.5021, 0.0005], ["Ga", 0.6675, 0.8361, 0.0016], ["Ga", 0.4966, 0.0013, 0.9993], ["Ga", 0.6622, 0.3312, 0.0003], ["Ga", 0.8327, 0.6706, 0.0012], ["Ga", 0.834, 0.1719, 0.9994], ["N", 0.1679, 0.6704, 0.015], ["N", 0.3306, 0.0013, 0.0138], ["N", 0.1642, 0.168, 0.0129], ["N", 0.3339, 0.501, 0.0136], ["N", 0.4999, 0.8356, 0.014], ["N", 0.4967, 0.333, 0.014], ["N", 0.6663, 0.6692, 0.015], ["N", 0.8343, 0.0044, 0.0135], ["N", 0.6654, 0.1661, 0.0139], ["N", 0.8318, 0.5012, 0.014], ["N", 0.9992, 0.8367, 0.0144], ["N", 0.0, 0.3347, 0.0147], ["Ga", 0.1671, 0.6676, 0.0571], ["Ga", 0.3332, 0.0006, 0.0563], ["Ga", 0.1665, 0.1668, 0.0558], ["Ga", 0.3333, 0.4997, 0.0564], ["Ga", 0.5, 0.8341, 0.0566], ["Ga", 0.4992, 0.3328, 0.0564], ["Ga", 0.6665, 0.6668, 0.0572], ["Ga", 0.8343, 0.0012, 0.0563], ["Ga", 0.6666, 0.1664, 0.0564], ["Ga", 0.8327, 0.4999, 0.0566], ["Ga", 0.0001, 0.8343, 0.0567], ["Ga", 0.0001, 0.3329, 0.0568], ["N", 0.0, 0.5, 0.0707], ["N", 0.1667, 0.8333, 0.0707], ["N", 0.0, 0.0, 0.0707], ["N", 0.1667, 0.3333, 0.0707], ["N", 0.3333, 0.6667, 0.0707], ["N", 0.3333, 0.1667, 0.0707], ["N", 0.5, 0.5, 0.0707], ["N", 0.6667, 0.8333, 0.0707], ["N", 0.5, 0.0, 0.0707], ["N", 0.6667, 0.3333, 0.0707], ["N", 0.8333, 0.6667, 0.0707], ["N", 0.8333, 0.1667, 0.0707], ["Ga", 0.0, 0.5, 0.1135], ["Ga", 0.1667, 0.8333, 0.1135], ["Ga", 0.0, 0.0, 0.1135], ["Ga", 0.1667, 0.3333, 0.1135], ["Ga", 0.3333, 0.6667, 0.1135], ["Ga", 0.3333, 0.1667, 0.1135], ["Ga", 0.5, 0.5, 0.1135], ["Ga", 0.6667, 0.8333, 0.1135], ["Ga", 0.5, 0.0, 0.1135], ["Ga", 0.6667, 0.3333, 0.1135], ["Ga", 0.8333, 0.6667, 0.1135], ["Ga", 0.8333, 0.1667, 0.1135], ["N", 0.1667, 0.6667, 0.1274], ["N", 0.3333, 1.0, 0.1274], ["N", 0.1667, 0.1667, 0.1274], ["N", 0.3333, 0.5, 0.1274], ["N", 0.5, 0.8333, 0.1274], ["N", 0.5, 0.3333, 0.1274], ["N", 0.6667, 0.6667, 0.1274], ["N", 0.8333, 1.0, 0.1274], ["N", 0.6667, 0.1667, 0.1274], ["N", 0.8333, 0.5, 0.1274], ["N", 0.0, 0.8333, 0.1274], ["N", 1.0, 0.3333, 0.1274], ["Ga", 0.1667, 0.6667, 0.1702], ["Ga", 0.3333, 1.0, 0.1702], ["Ga", 0.1667, 0.1667, 0.1702], ["Ga", 0.3333, 0.5, 0.1702], ["Ga", 0.5, 0.8333, 0.1702], ["Ga", 0.5, 0.3333, 0.1702], ["Ga", 0.6667, 0.6667, 0.1702], ["Ga", 0.8333, 1.0, 0.1702], ["Ga", 0.6667, 0.1667, 0.1702], ["Ga", 0.8333, 0.5, 0.1702], ["Ga", 0.0, 0.8333, 0.1702], ["Ga", 1.0, 0.3333, 0.1702], ["N", 0.0, 0.5, 0.1842], ["N", 0.1667, 0.8333, 0.1842], ["N", 0.0, 0.0, 0.1842], ["N", 0.1667, 0.3333, 0.1842], ["N", 0.3333, 0.6667, 0.1842], ["N", 0.3333, 0.1667, 0.1842], ["N", 0.5, 0.5, 0.1842], ["N", 0.6667, 0.8333, 0.1842], ["N", 0.5, 0.0, 0.1842], ["N", 0.6667, 0.3333, 0.1842], ["N", 0.8333, 0.6667, 0.1842], ["N", 0.8333, 0.1667, 0.1842], ["Ga", 0.0, 0.5, 0.2269], ["Ga", 0.1667, 0.8333, 0.2269], ["Ga", 0.0, 0.0, 0.2269], ["Ga", 0.1667, 0.3333, 0.2269], ["Ga", 0.3333, 0.6667, 0.2269], ["Ga", 0.3333, 0.1667, 0.2269], ["Ga", 0.5, 0.5, 0.2269], ["Ga", 0.6667, 0.8333, 0.2269], ["Ga", 0.5, 0.0, 0.2269], ["Ga", 0.6667, 0.3333, 0.2269], ["Ga", 0.8333, 0.6667, 0.2269], ["Ga", 0.8333, 0.1667, 0.2269], ["N", 0.1667, 0.6667, 0.2409], ["N", 0.3333, 1.0, 0.2409], ["N", 0.1667, 0.1667, 0.2409], ["N", 0.3333, 0.5, 0.2409], ["N", 0.5, 0.8333, 0.2409], ["N", 0.5, 0.3333, 0.2409], ["N", 0.6667, 0.6667, 0.2409], ["N", 0.8333, 1.0, 0.2409], ["N", 0.6667, 0.1667, 0.2409], ["N", 0.8333, 0.5, 0.2409], ["N", 0.0, 0.8333, 0.2409], ["N", 1.0, 0.3333, 0.2409], ["H", 0.3333, 1.0, 0.2632], ["H", 0.1667, 0.1667, 0.2632], ["H", 0.3333, 0.5, 0.2632], ["H", 0.5, 0.8333, 0.2632], ["H", 0.6667, 0.6667, 0.2632], ["H", 0.6667, 0.1667, 0.2632], ["H", 0.8333, 0.5, 0.2632], ["H", 0.0, 0.8333, 0.2632], ["H", 1.0, 0.3333, 0.2632], ["O", 0.0397, 0.0722, 0.7477], ["Ti", 0.1692, 0.6534, 0.6746], ["Mg", 0.3154, 0.6077, 0.7258], ["O", 0.33, 0.6908, 0.651], ["Mg", 0.8462, 0.4909, 0.6763], ["Mg", 0.3378, 0.5049, 0.9364], ["O", 0.8545, 0.8139, 0.6984], ["O", 0.4605, 0.3, 0.8569], ["O", 0.3419, 0.3515, 0.9142], ["Mg", 0.4943, 0.3331, 0.9371], ["Ti", 0.8612, 0.0185, 0.8326], ["O", 0.708, 0.4621, 0.8042], ["O", 0.8292, 0.6749, 0.9609], ["O", 0.0386, 0.6786, 0.6998], ["O", 0.9297, 0.9107, 0.8499], ["O", 0.0199, 0.5048, 0.8613], ["O", 0.4012, 0.9644, 0.7992], ["O", 0.1565, 0.9416, 0.701], ["O", 0.3272, 0.6713, 0.9605], ["Ti", 0.9018, 0.8609, 0.736], ["Mg", 0.6585, 0.164, 0.9378], ["O", 0.7023, 0.7209, 0.8039], ["Ti", 0.3707, 0.8142, 0.7776], ["Mg", 0.6361, 0.8254, 0.7788], ["O", 0.1595, 0.5217, 0.9157], ["O", 0.3181, 0.8062, 0.6989], ["O", 0.6776, 0.3254, 0.6554], ["Ti", 0.6613, 0.6845, 0.9388], ["Ti", 0.8518, 0.5091, 0.8913], ["O", 0.7097, 0.5077, 0.9106], ["Ti", 0.7891, 0.6363, 0.789], ["O", 0.2318, 0.4251, 0.8518], ["O", 0.9267, 0.1872, 0.8482], ["O", 0.5106, 0.1838, 0.912], ["Mg", 0.3289, 0.0027, 0.9358], ["O", 0.1589, 0.9652, 0.8162], ["Ti", 0.1353, 0.0325, 0.7817], ["O", 0.5203, 0.5159, 0.9599], ["O", 0.6694, 0.8327, 0.9607], ["O", 0.0108, 0.5109, 0.9621], ["Mg", 0.7616, 0.7585, 0.8732], ["O", 0.0114, 0.9653, 0.6509], ["Ti", 0.3004, 0.314, 0.6716], ["Ti", 0.0666, 0.4508, 0.7669], ["Mg", 0.8319, 0.5019, 0.9476], ["O", 0.4016, 0.7472, 0.8617], ["O", 0.5512, 0.5878, 0.8564], ["Mg", 0.5612, 0.9382, 0.8778], ["O", 0.8255, 0.8151, 0.9143], ["O", 0.0124, 0.5063, 0.6525], ["O", 0.9613, 0.6899, 0.8071], ["O", 0.0083, 0.0826, 0.801], ["O", 0.9263, 0.2591, 0.7578], ["O", 0.0023, 0.1974, 0.915], ["O", 0.6608, 0.3316, 0.9604], ["Ti", 0.8983, 0.0907, 0.7696], ["Ti", 0.7899, 0.3428, 0.7331], ["O", 0.3269, 0.1662, 0.9583], ["Mg", 0.3748, 0.4056, 0.8741], ["O", 0.7324, 0.3685, 0.8603], ["O", 0.7122, 0.424, 0.712], ["O", 0.9909, 0.9898, 0.9578], ["Mg", 0.6598, 0.674, 0.6779], ["Mg", 0.4462, 0.1247, 0.773], ["O", 0.6772, 0.8793, 0.8523], ["O", 0.1595, 0.8203, 0.6515], ["O", 0.3749, 0.3226, 0.7065], ["Mg", 0.2067, 0.6728, 0.8791], ["Ti", 0.061, 0.3785, 0.8448], ["O", 0.493, 0.122, 0.6984], ["O", 0.1141, 0.2465, 0.6968], ["Mg", 0.8876, 0.4921, 0.8268], ["O", 0.1608, 0.5104, 0.696], ["Mg", 0.321, 0.9606, 0.8371], ["O", 0.9284, 0.4876, 0.7528], ["Mg", 0.5412, 0.3131, 0.6879], ["Mg", 0.3327, 0.9939, 0.6726], ["O", 0.6253, 0.1743, 0.7496], ["Mg", 0.2157, 0.261, 0.736], ["Ti", 0.0071, 0.8355, 0.6736], ["O", 0.4965, 0.0548, 0.8584], ["O", 0.1431, 0.9791, 0.9151], ["Ti", 0.0274, 0.323, 0.6781], ["O", 0.6545, 0.9986, 0.9145], ["O", 0.8652, 0.3113, 0.7], ["O", 0.5089, 0.8583, 0.7518], ["O", 0.2983, 0.1749, 0.7706], ["O", 0.3039, 0.8082, 0.9152], ["O", 0.0344, 0.4356, 0.8066], ["O", 0.3272, 0.1742, 0.6543], ["Mg", 0.634, 0.4737, 0.843], ["O", 0.7973, 0.6862, 0.7504], ["O", 0.4893, 0.9991, 0.9594], ["Ti", 0.5133, 0.7167, 0.8395], ["O", 0.4816, 0.4679, 0.6565], ["O", 0.0708, 0.8641, 0.7558], ["O", 0.6216, 0.9772, 0.6988], ["O", 0.8708, 0.1923, 0.6529], ["O", 0.1484, 0.8233, 0.9599], ["O", 0.2117, 0.4334, 0.7518], ["Ti", 0.4991, 0.8146, 0.676], ["Ti", 0.5223, 0.017, 0.7256], ["O", 0.8603, 0.3723, 0.9152], ["O", 0.758, 0.0131, 0.7991], ["Ti", 0.0165, 0.8038, 0.8402], ["O", 0.3442, 0.955, 0.7452], ["O", 0.8507, 0.6418, 0.8589], ["O", 0.4903, 0.6814, 0.7001], ["O", 0.8378, 0.658, 0.6554], ["O", 0.2118, 0.6772, 0.7561], ["O", 0.9974, 0.6624, 0.9153], ["Ti", 0.1696, 0.8198, 0.728], ["Mg", 0.8301, 0.0157, 0.9333], ["O", 0.4993, 0.9873, 0.6516], ["Ti", 0.1719, 0.6702, 0.9388], ["Ti", 0.5542, 0.2249, 0.8739], ["Mg", 0.4992, 0.8411, 0.9384], ["O", 0.1618, 0.8032, 0.8568], ["O", 0.5243, 0.6748, 0.9169], ["Ti", 0.0021, 0.8453, 0.9336], ["Ti", 0.0025, 0.3364, 0.9337], ["Mg", 0.6827, 0.1498, 0.6715], ["O", 0.1598, 0.346, 0.9589], ["Mg", 0.1754, 0.1823, 0.9334], ["O", 0.1749, 0.3553, 0.6492], ["O", 0.784, 0.9218, 0.7492], ["O", 0.4501, 0.7304, 0.8015], ["O", 0.8425, 0.1866, 0.9588], ["O", 0.6314, 0.8039, 0.6522]]}, "definitions": "The barrier for holes is the channel's valence edge less the insulator's, and that for electrons is the insulator's conduction edge less the channel's. By our own rule, the glass's valence edge passes over one filled level for every 20 anions, which in oxides usually puts it 0.2 to 0.7 eV under the highest, and with nitrogen can put it further. Its conduction edge passes over up to as many empty levels that are spread over fewer than ten atoms.", "run_times": ["r²SCAN and HSE06 on the channel's crystal (4 atoms): 11 s on 16 vCPUs (Intel Xeon).", "melt, quench and vibrations of the glass with PET-MAD, 6 runs (115 atoms): 2,374 to 3,459 s each on 4 vCPUs (AMD EPYC).", "r²SCAN relaxation of the glass in the DFT code, 6 runs (115 atoms): 113 to 442 s each on 16 vCPUs (AMD EPYC, Intel Xeon).", "levels of the glass in the DFT code, once with HSE06 and twice with dielectric-dependent PBE0, 6 runs (115 atoms): 313 to 863 s each on 16 vCPUs (AMD EPYC, Intel Xeon).", "melt and quench of the insulator on the channel with PET-MAD, 10 runs (297 atoms): 1,488 to 5,029 s each on 16 vCPUs (AMD EPYC, Intel Xeon).", "r²SCAN relaxation of the stack in the DFT code, 10 runs (387 atoms): 340 to 1,315 s each on 16 vCPUs (AMD EPYC, Intel Xeon)."]}